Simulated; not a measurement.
{"formula": "Gd2Si2O7", "space_group": "Pnma", "property": "Bader charges", "method": {"name": "r²SCAN, with Bader's analysis of the density", "program": "our DFT code", "known_error": "In our tests on over 100 crystals, our DFT code's and VASP's mean charges of an element differed by 0.01 e in the median, and by about 0.3 e at most, in perchlorates, where our DFT code's match a calculation with all the electrons."}, "notes": ["Sites are numbered by element in the order of the structure's list, and are given only where an element's atoms differ by 0.05 e or more.", "A Bader charge is not an oxidation state: in a salt it's usually smaller, and in an alloy it also counts how the atoms share the space.", "Our own script averages the atoms' charges, and gives any maximum of the density on a bond between two like atoms of a non-metal or metalloid to those atoms.", "The remaining notes are on the crystal's structure and ground state.", "The gap in r²SCAN is typically 20 to 30% too narrow, by our tests.", "r²SCAN can choose the wrong magnetic order, or give one to a crystal that really has none."], "caution": "The crystal's structure or ground state is in some doubt; see the notes after the results.", "values": {"mean_charges_e": {"Gd": 2.27, "Si": 3.31, "O": -1.59}, "charges_of_unlike_sites_e": {"O1": -1.68, "O2": -1.58, "O3": -1.59, "O4": -1.58, "O5": -1.57}, "mean_basin_volumes_Å3": {"Gd": 14.5, "Si": 2.8, "O": 15.8}}, "structure": {"cell": {"a": 13.864, "b": 8.291, "c": 5.066}, "sites": [["Gd", "8d", 0.1255, 0.0082, 0.1617], ["Si", "4c", 0.18, 0.25, 0.6233], ["Si", "4c", 0.461, 0.25, 0.1236], ["O", "4c", 0.0796, 0.25, 0.442], ["O", "4c", 0.1546, 0.25, 0.9328], ["O", "4c", 0.4011, 0.25, 0.8503], ["O", "8d", 0.0471, 0.584, 0.7891], ["O", "8d", 0.2317, 0.0883, 0.5162]], "relaxed_in": "r²SCAN", "starting_structure": "a measured one from the Crystallography Open Database"}, "ground_state": {"method": "r²SCAN", "program": "our DFT code", "energy_above_hull_meV_per_atom": 0, "magnetic_order": "antiferromagnetic", "kind_of_order_is_decided_in_this_method": false}, "notes_on_the_results": {"notes": ["The remaining notes are on the crystal's structure and ground state.", "The crystal's relaxation began in space group Pna2_1 with 44 atoms in the primitive cell, and ended within 0.03 Å of the higher symmetry of space group Pnma.", "The magnetic order is undecided, since the lowest states are too close to rank with confidence."]}, "run_times": {"this_property": ["Our DFT code, r²SCAN single point with Bader charges (44 atoms, 72 k-points, spin-polarised): 2.2 min on 16 vCPUs (AMD EPYC)."]}}